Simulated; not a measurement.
{"material": "TiN(001) on Li₃PO₄(110) (lithiophosphate structure)", "family": "metal films on oxides and halides", "design": {"metal": "TiN(001)", "substrate": "Li3PO4(110)"}, "interface": "TiN(001) on Li₃PO₄(110) (lithiophosphate structure)", "metal_structure": "rock salt", "model": "A clean film on a clean face, at 0 K. It is strained to a common cell with at least six of its atoms to a layer, and never to a smaller one or a multiple of that, even where the two lattices match, so it usually meets the face at many different sites. The work of adhesion is the work to part them, or twice the metal's surface energy if that is less. The contact angle follows from it by the Young–Dupré equation.", "method": "r²SCAN+rVV10 with PAW at 450 eV, in the DFT code. The learned potential PET-MAD searched for the face's reconstruction and the film's placing, and DFT relaxed the lowest that it found, with the ceramic's lower half held and the film's outer layers rigid. There is no dipole correction. Each material's crystal and surface energy, and an insulator's band edges, were calculated once beforehand, and aren't among this design's timed runs.", "check_against_measurements": {"summary": "The work of adhesion was compared with published wetting, mostly read at second hand (Harding 1970, Ogino 1973, Li 1992, Gladkikh 2015, and others). Nearly all is of liquid drops, whose works were divided by 0.78, the median ratio of the liquids' measured tensions to the calculated surface energies. On 46 pairs, changes were 0.73 J/m² off, against 0.84 for predicting none, but changes of substrate alone were no better than predicting none, and Fe, Co and Ni on silica came out about 1 J/m² too low. So the least change is supported only for a change of metal. A single contact angle, fitted to all pairs, does better, at 0.60. Pairs that reacted in the laboratory were left out, though some are allowed here, such as Ti on MgO. The angle was not scored, and the height and the barrier are unchecked. Three pairs that were found later, on Y₂O₃ and BaTiO₃, were missed by 0.4 to 0.6 J/m², and leave those figures nearly as they are. Only 16 of the listed crystals were compared, so the rest are unchecked, as are films of Sb, Bi and compounds.", "properties": {"work of adhesion": {"bar": "missed, with an error in a change of 0.73 J/m² where at most 0.45 was allowed, and 73% of signs right where 80% were needed", "least_change_taken_as_resolved": "0.8 J/m²"}}, "failed": {"a work of adhesion's change between two substrates": "an error in a change of 0.68 J/m², against a bar of 0.45 and 0.60 for predicting no change"}}, "warnings": ["The film is perfectly ordered, and none of its elements is let gather at a face. Its contact angle is only formal."], "work_of_adhesion_J_per_m2": 0.78, "work_to_part_J_per_m2": 0.78, "work_to_part_before_sides_relax_J_per_m2": 1.02, "work_to_part_by_PET_MAD_J_per_m2": 0.53, "given_back_as_sides_relax_J_per_m2": {"film": 0.11, "ceramic": 0.13}, "contact_angle_degrees": 124, "metal_surface_energy_J_per_m2": 1.78, "ceramic_surface_energy_mean_of_both_faces_J_per_m2": 0.68, "first_layer_above_highest_ceramic_atom_angstrom": 2.02, "first_layer_to_nearest_ceramic_atom": {"N–Li": {"least_angstrom": 2.03, "mean_angstrom": 2.66, "film_atoms": 13, "film_atoms_near_the_least": 6, "near_means_within_angstrom": 0.35}, "N–O": {"least_angstrom": 2.69, "mean_angstrom": 2.98, "film_atoms": 13, "film_atoms_near_the_least": 7, "near_means_within_angstrom": 0.35}, "N–P": {"least_angstrom": 3.31, "mean_angstrom": 3.86, "film_atoms": 13, "film_atoms_near_the_least": 3, "near_means_within_angstrom": 0.35}, "Ti–Li": {"least_angstrom": 2.7, "mean_angstrom": 2.96, "film_atoms": 13, "film_atoms_near_the_least": 9, "near_means_within_angstrom": 0.35}, "Ti–O": {"least_angstrom": 2.22, "mean_angstrom": 2.87, "film_atoms": 13, "film_atoms_near_the_least": 6, "near_means_within_angstrom": 0.35}, "Ti–P": {"least_angstrom": 3.39, "mean_angstrom": 3.9, "film_atoms": 13, "film_atoms_near_the_least": 3, "near_means_within_angstrom": 0.35}}, "in_the_top_angstrom_of_a_cell_of_the_bare_face": "3 Li and 3 O", "area_angstrom2": 115.2, "film_principal_strains": [0.0363, -0.0418], "angle_as_laid_between_film_shortest_in_plane_bond_and_face_shortest_repeat_degrees": 8.6, "k_mesh": [3, 2, 1], "electron_barrier_with_HSE06_edges_eV": 2.96, "ceramic_HSE06_gap_on_its_mesh_eV": 8.09, "barrier_range_over_the_middle_atoms_eV": 0.34, "barrier_definition": "The bulk's HSE06 conduction edge, lined up on the electrostatic potential at the slab's middle atoms, less the slab's r²SCAN+rVV10 Fermi level. The range is the span of those atoms' line-ups. That span is between single sites of a thin, relaxed slab, and isn't the mean's error. In 173 test designs the innermost atoms alone moved the mean by at most about 0.25 eV.", "bulk_HSE06_and_r2SCAN_edges_seconds_on_16_CPUs": 37, "crystals": ["Li₃PO₄ is indexed in Pmn21, with a = 6.056 Å, b = 5.193 Å, c = 4.814 Å, as DFT relaxed it. It started from the Crystallography Open Database's entry 9012500, which PET-MAD relaxed first."], "structure_relaxed_by_PET_MAD": {"cell_angstrom": [[-7.978, 4.814, 0.0], [-7.978, -9.628, 0.0], [0.0, 0.0, 30.212]], "elements": ["Li", "Li", "Li", "O", "O", "O", "Li", "Li", "Li", "O", "O", "O", "Li", "Li", "Li", "O", "O", "O", "P", "P", "P", "O", "O", "O", "O", "O", "O", "P", "P", "P", "O", "O", "O", "Li", "Li", "Li", "O", "O", "O", "Li", "Li", "Li", "O", "O", "O", "Li", "Li", "Li", "Li", "Li", "Li", "O", "O", "O", "Li", "Li", "Li", "O", "O", "O", "Li", "Li", "Li", "O", "O", "O", "P", "P", "P", "O", "O", "O", "O", "O", "O", "P", "P", "P", "O", "O", "O", "Li", "Li", "Li", "O", "O", "O", "Li", "Li", "Li", "O", "O", "O", "Li", "Li", "Li", "Li", "Li", "Li", "O", "O", "O", "Li", "Li", "Li", "O", "O", "O", "Li", "Li", "Li", "O", "O", "O", "P", "P", "P", "O", "O", "O", "O", "O", "O", "P", "P", "P", "O", "O", "O", "Li", "Li", "Li", "O", "O", "O", "Li", "Li", "Li", "O", "O", "O", "Li", "Li", "Li", "Ti", "Ti", "Ti", "Ti", "Ti", "Ti", "Ti", "Ti", "Ti", "Ti", "Ti", "Ti", "Ti", "N", "N", "N", "N", "N", "N", "N", "N", "N", "N", "N", "N", "N", "Ti", "Ti", "Ti", "Ti", "Ti", "Ti", "Ti", "Ti", "Ti", "Ti", "Ti", "Ti", "Ti", "N", "N", "N", "N", "N", "N", "N", "N", "N", "N", "N", "N", "N", "Ti", "Ti", "Ti", "Ti", "Ti", "Ti", "Ti", "Ti", "Ti", "Ti", "Ti", "Ti", "Ti", "N", "N", "N", "N", "N", "N", "N", "N", "N", "N", "N", "N", "N", "Ti", "Ti", "Ti", "Ti", "Ti", "Ti", "Ti", "Ti", "Ti", "Ti", "Ti", "Ti", "Ti", "N", "N", "N", "N", "N", "N", "N", "N", "N", "N", "N", "N", "N"], "positions_angstrom": [[-8.407, -2.452, 5.5], [-8.407, -7.266, 5.5], [-8.407, 2.362, 5.5], [-8.675, -4.318, 5.542], [-8.675, -9.132, 5.542], [-8.675, 0.496, 5.542], [-6.888, -4.865, 5.764], [-14.866, -4.865, 5.764], [-6.888, -0.051, 5.764], [-6.638, -6.725, 5.896], [-6.638, 2.904, 5.896], [-6.638, -1.911, 5.896], [-11.325, -2.441, 6.387], [-11.325, -7.255, 6.387], [-3.347, -2.441, 6.387], [-11.059, -4.286, 6.429], [-3.081, 0.528, 6.429], [-11.059, 0.528, 6.429], [-9.641, -0.01, 6.629], [-9.641, -4.824, 6.629], [-1.663, -0.01, 6.629], [-9.677, -1.566, 6.589], [-9.677, -6.38, 6.589], [-1.699, -1.566, 6.589], [-14.112, -3.981, 7.226], [-6.134, 0.833, 7.226], [-6.134, -3.981, 7.226], [-6.155, -7.252, 7.259], [-6.155, 2.376, 7.259], [-6.155, -2.438, 7.259], [-12.704, -1.925, 7.559], [-12.704, -6.739, 7.559], [-4.726, -1.925, 7.559], [-4.468, -4.806, 7.633], [-12.446, -4.806, 7.633], [-4.468, 0.008, 7.633], [-9.121, -4.382, 8.03], [-1.143, 0.432, 8.03], [-9.121, 0.432, 8.03], [-9.005, -2.399, 8.252], [-9.005, -7.213, 8.252], [-9.005, 2.416, 8.252], [-7.118, -6.779, 8.376], [-7.118, 2.849, 8.376], [-7.118, -1.965, 8.376], [-7.283, -4.808, 8.583], [-15.261, -4.808, 8.583], [-7.283, 0.006, 8.583], [-11.905, -2.409, 9.32], [-11.905, -7.223, 9.32], [-3.927, -2.409, 9.32], [-12.075, -4.366, 9.508], [-4.097, 0.448, 9.508], [-4.097, -4.366, 9.508], [-10.184, -0.006, 9.596], [-10.184, -4.82, 9.596], [-2.206, -0.006, 9.596], [-10.039, -1.944, 9.834], [-10.039, -6.758, 9.834], [-2.061, -1.944, 9.834], [-6.733, -7.229, 10.225], [-6.733, 2.399, 10.225], [-6.733, -2.415, 10.225], [-14.463, -4.346, 10.342], [-6.485, 0.468, 10.342], [-6.485, -4.346, 10.342], [-5.052, -4.86, 10.616], [-13.03, -4.86, 10.616], [-5.052, -0.046, 10.616], [-13.049, -1.589, 10.638], [-13.049, -6.403, 10.638], [-5.071, -1.589, 10.638], [-9.514, -3.999, 11.202], [-1.556, 0.822, 11.21], [-9.534, 0.82, 11.202], [-9.551, -2.458, 11.209], [-9.553, -7.264, 11.207], [-9.561, 2.361, 11.209], [-8.125, -1.933, 11.52], [-8.118, -6.758, 11.498], [-8.128, 2.871, 11.507], [-7.85, -4.831, 11.599], [-15.852, -4.832, 11.589], [-7.873, -0.002, 11.61], [-12.539, -4.352, 11.997], [-4.576, 0.458, 12.009], [-4.565, -4.356, 12.005], [-12.383, -2.424, 12.181], [-4.404, 2.383, 12.182], [-4.416, -2.421, 12.198], [-10.509, -1.989, 12.336], [-10.508, -6.764, 12.322], [-2.545, -1.955, 12.318], [-10.692, -0.032, 12.459], [-10.669, -4.809, 12.501], [-2.716, -0.01, 12.488], [-7.29, -7.27, 13.189], [-7.364, 2.376, 13.231], [-7.35, -2.385, 13.262], [-15.436, -4.387, 13.522], [-7.522, 0.442, 13.577], [-7.41, -4.414, 13.505], [-5.544, -4.772, 13.574], [-13.56, -4.89, 13.48], [-5.616, -0.008, 13.553], [-13.436, -1.972, 13.784], [-5.495, 2.809, 13.755], [-5.466, -1.975, 13.784], [-10.112, -2.422, 14.203], [-10.126, -7.243, 14.136], [-2.242, -2.386, 14.168], [-9.742, -4.36, 14.386], [-1.894, 0.49, 14.298], [-9.976, 0.47, 14.218], [-8.567, -0.011, 14.62], [-8.343, -4.977, 14.595], [-0.49, -0.078, 14.568], [-8.528, -1.55, 14.71], [-8.43, -6.511, 14.548], [-8.532, 3.205, 14.536], [-12.681, -4.073, 14.992], [-4.936, 0.827, 15.219], [-4.978, -3.861, 15.39], [-12.842, -2.544, 15.082], [-4.972, 2.369, 15.133], [-5.026, -2.31, 15.225], [-11.534, -1.825, 15.415], [-11.537, -6.728, 15.38], [-3.609, -1.781, 15.498], [-11.277, 0.084, 15.484], [-11.12, -4.939, 15.426], [-3.235, 0.057, 15.537], [-7.982, -9.284, 15.997], [-8.234, 0.633, 16.004], [-7.773, -4.612, 15.996], [-7.777, -7.374, 16.138], [-7.94, 2.546, 16.15], [-7.722, -2.66, 16.071], [-5.89, -7.143, 16.234], [-6.0, 2.872, 16.201], [-6.103, -1.714, 16.176], [-5.935, -5.17, 16.31], [-14.048, -4.795, 16.235], [-6.378, 0.235, 16.268], [-17.365, 1.654, 18.536], [-14.749, 3.46, 18.458], [-12.354, 5.349, 18.538], [-9.996, 7.21, 18.494], [-15.581, -0.517, 18.454], [-12.951, 1.289, 18.518], [-10.573, 3.106, 18.443], [-8.159, 4.985, 18.319], [-13.632, -2.73, 18.369], [-11.165, -0.961, 18.487], [-16.688, 5.659, 18.334], [-14.154, 7.581, 18.362], [-19.761, -0.186, 18.531], [-17.003, 3.644, 18.309], [-14.478, 5.512, 18.298], [-12.075, 7.4, 18.379], [-17.676, -0.378, 18.327], [-15.173, 1.48, 18.383], [-12.647, 3.319, 18.434], [-10.279, 5.161, 18.244], [-15.832, -2.578, 18.271], [-13.332, -0.7, 18.329], [-10.854, 1.069, 18.257], [-8.396, 2.917, 18.208], [-5.941, 4.834, 18.28], [-19.472, 1.841, 18.334], [-19.503, 1.85, 20.504], [-16.974, 3.701, 20.473], [-14.559, 5.549, 20.457], [-12.12, 7.399, 20.516], [-17.615, -0.392, 20.508], [-15.162, 1.467, 20.499], [-12.685, 3.314, 20.524], [-10.206, 5.149, 20.468], [-15.775, -2.615, 20.441], [-13.347, -0.758, 20.478], [-10.815, 1.087, 20.465], [-8.381, 2.937, 20.4], [-5.997, 4.813, 20.445], [-17.326, 1.656, 20.498], [-14.83, 3.503, 20.477], [-12.38, 5.355, 20.501], [-9.953, 7.199, 20.474], [-15.484, -0.571, 20.471], [-12.991, 1.275, 20.494], [-10.53, 3.124, 20.451], [-8.104, 4.978, 20.416], [-13.646, -2.787, 20.45], [-11.169, -0.939, 20.472], [-16.674, 5.722, 20.419], [-14.235, 7.58, 20.446], [-19.777, -0.193, 20.494], [-17.304, 1.652, 22.599], [-14.849, 3.504, 22.599], [-12.394, 5.355, 22.599], [-9.939, 7.207, 22.599], [-15.462, -0.57, 22.599], [-13.008, 1.282, 22.599], [-10.553, 3.134, 22.599], [-8.098, 4.985, 22.599], [-13.621, -2.792, 22.599], [-11.167, -0.94, 22.599], [-16.69, 5.726, 22.599], [-14.235, 7.577, 22.599], [-19.758, -0.199, 22.599], [-16.997, 3.689, 22.6], [-14.542, 5.541, 22.6], [-12.087, 7.392, 22.6], [-17.61, -0.384, 22.6], [-15.156, 1.467, 22.6], [-12.701, 3.319, 22.6], [-10.246, 5.17, 22.6], [-15.769, -2.606, 22.6], [-13.314, -0.755, 22.6], [-10.86, 1.097, 22.6], [-8.405, 2.948, 22.6], [-5.95, 4.8, 22.6], [-19.451, 1.837, 22.6], [-19.451, 1.838, 24.712], [-16.997, 3.689, 24.712], [-14.542, 5.541, 24.712], [-12.087, 7.392, 24.712], [-17.61, -0.384, 24.712], [-15.156, 1.467, 24.712], [-12.701, 3.319, 24.712], [-10.246, 5.17, 24.712], [-15.769, -2.606, 24.712], [-13.314, -0.755, 24.712], [-10.86, 1.097, 24.712], [-8.405, 2.948, 24.712], [-5.95, 4.8, 24.712], [-17.304, 1.652, 24.712], [-14.849, 3.504, 24.712], [-12.394, 5.355, 24.712], [-9.939, 7.207, 24.712], [-15.462, -0.57, 24.712], [-13.008, 1.282, 24.712], [-10.553, 3.134, 24.712], [-8.098, 4.985, 24.712], [-13.621, -2.792, 24.712], [-11.167, -0.94, 24.712], [-16.69, 5.726, 24.712], [-14.235, 7.577, 24.712], [-19.758, -0.199, 24.712]]}, "structure_relaxed_by_DFT": {"cell_angstrom": [[-7.978, 4.814, 0.0], [-7.978, -9.628, 0.0], [0.0, 0.0, 30.212]], "elements": ["Li", "Li", "Li", "O", "O", "O", "Li", "Li", "Li", "O", "O", "O", "Li", "Li", "Li", "O", "O", "O", "P", "P", "P", "O", "O", "O", "O", "O", "O", "P", "P", "P", "O", "O", "O", "Li", "Li", "Li", "O", "O", "O", "Li", "Li", "Li", "O", "O", "O", "Li", "Li", "Li", "Li", "Li", "Li", "O", "O", "O", "Li", "Li", "Li", "O", "O", "O", "Li", "Li", "Li", "O", "O", "O", "P", "P", "P", "O", "O", "O", "O", "O", "O", "P", "P", "P", "O", "O", "O", "Li", "Li", "Li", "O", "O", "O", "Li", "Li", "Li", "O", "O", "O", "Li", "Li", "Li", "Li", "Li", "Li", "O", "O", "O", "Li", "Li", "Li", "O", "O", "O", "Li", "Li", "Li", "O", "O", "O", "P", "P", "P", "O", "O", "O", "O", "O", "O", "P", "P", "P", "O", "O", "O", "Li", "Li", "Li", "O", "O", "O", "Li", "Li", "Li", "O", "O", "O", "Li", "Li", "Li", "Ti", "Ti", "Ti", "Ti", "Ti", "Ti", "Ti", "Ti", "Ti", "Ti", "Ti", "Ti", "Ti", "N", "N", "N", "N", "N", "N", "N", "N", "N", "N", "N", "N", "N", "Ti", "Ti", "Ti", "Ti", "Ti", "Ti", "Ti", "Ti", "Ti", "Ti", "Ti", "Ti", "Ti", "N", "N", "N", "N", "N", "N", "N", "N", "N", "N", "N", "N", "N", "Ti", "Ti", "Ti", "Ti", "Ti", "Ti", "Ti", "Ti", "Ti", "Ti", "Ti", "Ti", "Ti", "N", "N", "N", "N", "N", "N", "N", "N", "N", "N", "N", "N", "N", "Ti", "Ti", "Ti", "Ti", "Ti", "Ti", "Ti", "Ti", "Ti", "Ti", "Ti", "Ti", "Ti", "N", "N", "N", "N", "N", "N", "N", "N", "N", "N", "N", "N", "N"], "positions_angstrom": [[-8.407, -2.452, 5.5], [-8.407, -7.266, 5.5], [-8.407, 2.362, 5.5], [-8.675, -4.318, 5.542], [-8.675, -9.132, 5.542], [-8.675, 0.496, 5.542], [-6.888, -4.865, 5.764], [-14.866, -4.865, 5.764], [-6.888, -0.051, 5.764], [-6.638, -6.725, 5.896], [-6.638, 2.904, 5.896], [-6.638, -1.911, 5.896], [-11.325, -2.441, 6.387], [-11.325, -7.255, 6.387], [-3.347, -2.441, 6.387], [-11.059, -4.286, 6.429], [-3.081, 0.528, 6.429], [-11.059, 0.528, 6.429], [-9.641, -0.01, 6.629], [-9.641, -4.824, 6.629], [-1.663, -0.01, 6.629], [-9.677, -1.566, 6.589], [-9.677, -6.38, 6.589], [-1.699, -1.566, 6.589], [-14.112, -3.981, 7.226], [-6.134, 0.833, 7.226], [-6.134, -3.981, 7.226], [-6.155, -7.252, 7.259], [-6.155, 2.376, 7.259], [-6.155, -2.438, 7.259], [-12.704, -1.925, 7.559], [-12.704, -6.739, 7.559], [-4.726, -1.925, 7.559], [-4.468, -4.806, 7.633], [-12.446, -4.806, 7.633], [-4.468, 0.008, 7.633], [-9.121, -4.382, 8.03], [-1.143, 0.432, 8.03], [-9.121, 0.432, 8.03], [-9.005, -2.399, 8.252], [-9.005, -7.213, 8.252], [-9.005, 2.416, 8.252], [-7.118, -6.779, 8.376], [-7.118, 2.849, 8.376], [-7.118, -1.965, 8.376], [-7.283, -4.808, 8.583], [-15.261, -4.808, 8.583], [-7.283, 0.006, 8.583], [-11.905, -2.409, 9.32], [-11.905, -7.223, 9.32], [-3.927, -2.409, 9.32], [-12.075, -4.366, 9.508], [-4.097, 0.448, 9.508], [-4.097, -4.366, 9.508], [-10.184, -0.006, 9.596], [-10.184, -4.82, 9.596], [-2.206, -0.006, 9.596], [-10.039, -1.944, 9.834], [-10.039, -6.758, 9.834], [-2.061, -1.944, 9.834], [-6.733, -7.229, 10.225], [-6.733, 2.399, 10.225], [-6.733, -2.415, 10.225], [-14.463, -4.346, 10.342], [-6.485, 0.468, 10.342], [-6.485, -4.346, 10.342], [-5.052, -4.86, 10.616], [-13.03, -4.86, 10.616], [-5.052, -0.046, 10.616], [-13.049, -1.589, 10.638], [-13.049, -6.403, 10.638], [-5.071, -1.589, 10.638], [-9.516, -4.003, 11.192], [-1.557, 0.819, 11.2], [-9.534, 0.816, 11.192], [-9.549, -2.46, 11.214], [-9.55, -7.265, 11.212], [-9.558, 2.36, 11.214], [-8.121, -1.936, 11.507], [-8.114, -6.758, 11.485], [-8.124, 2.87, 11.493], [-7.85, -4.829, 11.622], [-15.851, -4.831, 11.613], [-7.873, -0.003, 11.637], [-12.536, -4.347, 11.988], [-4.571, 0.462, 11.999], [-4.561, -4.349, 11.995], [-12.383, -2.419, 12.201], [-4.402, 2.387, 12.2], [-4.415, -2.415, 12.216], [-10.505, -1.988, 12.333], [-10.504, -6.761, 12.319], [-2.541, -1.954, 12.314], [-10.692, -0.026, 12.496], [-10.665, -4.801, 12.549], [-2.713, -0.004, 12.527], [-7.281, -7.261, 13.223], [-7.352, 2.376, 13.26], [-7.349, -2.385, 13.305], [-15.437, -4.386, 13.495], [-7.526, 0.437, 13.549], [-7.407, -4.418, 13.488], [-5.527, -4.754, 13.614], [-13.547, -4.879, 13.51], [-5.607, 0.003, 13.589], [-13.422, -1.956, 13.76], [-5.482, 2.805, 13.729], [-5.452, -1.976, 13.77], [-10.12, -2.4, 14.245], [-10.128, -7.231, 14.164], [-2.242, -2.377, 14.199], [-9.739, -4.344, 14.374], [-1.892, 0.501, 14.291], [-9.975, 0.482, 14.226], [-8.56, -0.001, 14.622], [-8.34, -4.963, 14.597], [-0.484, -0.067, 14.565], [-8.525, -1.542, 14.714], [-8.434, -6.499, 14.555], [-8.531, 3.213, 14.531], [-12.642, -4.04, 14.985], [-4.909, 0.848, 15.231], [-4.968, -3.834, 15.414], [-12.838, -2.51, 15.081], [-4.963, 2.392, 15.129], [-5.019, -2.284, 15.231], [-11.54, -1.769, 15.407], [-11.532, -6.688, 15.352], [-3.6, -1.752, 15.482], [-11.236, 0.146, 15.602], [-11.08, -4.905, 15.51], [-3.192, 0.084, 15.637], [-7.964, -9.259, 15.968], [-8.203, 0.659, 15.976], [-7.765, -4.58, 15.979], [-7.781, -7.363, 16.178], [-7.941, 2.57, 16.181], [-7.724, -2.637, 16.157], [-5.906, -7.112, 16.198], [-6.0, 2.911, 16.16], [-6.104, -1.668, 16.146], [-5.937, -5.148, 16.345], [-14.039, -4.764, 16.259], [-6.367, 0.264, 16.29], [-17.399, 1.67, 18.501], [-14.734, 3.461, 18.444], [-12.355, 5.355, 18.503], [-10.016, 7.222, 18.459], [-15.617, -0.496, 18.43], [-12.935, 1.286, 18.484], [-10.586, 3.112, 18.404], [-8.173, 4.995, 18.316], [-13.612, -2.718, 18.374], [-11.17, -0.96, 18.458], [-16.705, 5.659, 18.322], [-14.149, 7.586, 18.366], [-19.761, -0.181, 18.506], [-16.997, 3.646, 18.282], [-14.48, 5.519, 18.293], [-12.089, 7.405, 18.375], [-17.687, -0.37, 18.287], [-15.171, 1.489, 18.36], [-12.653, 3.321, 18.423], [-10.283, 5.17, 18.203], [-15.834, -2.563, 18.268], [-13.337, -0.693, 18.322], [-10.854, 1.071, 18.219], [-8.392, 2.928, 18.2], [-5.951, 4.841, 18.284], [-19.49, 1.846, 18.32], [-19.507, 1.859, 20.48], [-16.97, 3.701, 20.443], [-14.572, 5.555, 20.434], [-12.132, 7.402, 20.494], [-17.604, -0.387, 20.476], [-15.166, 1.478, 20.469], [-12.698, 3.323, 20.504], [-10.205, 5.156, 20.434], [-15.77, -2.603, 20.415], [-13.363, -0.743, 20.452], [-10.816, 1.092, 20.434], [-8.38, 2.939, 20.369], [-6.016, 4.824, 20.418], [-17.333, 1.662, 20.467], [-14.836, 3.511, 20.462], [-12.387, 5.361, 20.469], [-9.96, 7.207, 20.446], [-15.486, -0.56, 20.454], [-12.995, 1.286, 20.464], [-10.538, 3.13, 20.425], [-8.112, 4.985, 20.407], [-13.649, -2.776, 20.441], [-11.174, -0.932, 20.447], [-16.682, 5.726, 20.407], [-14.243, 7.589, 20.437], [-19.784, -0.188, 20.466], [-17.311, 1.657, 22.572], [-14.856, 3.509, 22.572], [-12.402, 5.36, 22.572], [-9.947, 7.212, 22.572], [-15.47, -0.564, 22.572], [-13.015, 1.287, 22.572], [-10.56, 3.139, 22.572], [-8.106, 4.99, 22.572], [-13.629, -2.786, 22.572], [-11.174, -0.935, 22.572], [-16.697, 5.731, 22.572], [-14.242, 7.582, 22.572], [-19.766, -0.194, 22.572], [-17.004, 3.694, 22.572], [-14.549, 5.546, 22.572], [-12.095, 7.397, 22.572], [-17.618, -0.379, 22.572], [-15.163, 1.472, 22.572], [-12.708, 3.324, 22.572], [-10.254, 5.175, 22.572], [-15.777, -2.601, 22.572], [-13.322, -0.75, 22.572], [-10.867, 1.102, 22.572], [-8.412, 2.954, 22.572], [-5.958, 4.805, 22.572], [-19.459, 1.842, 22.572], [-19.459, 1.843, 24.685], [-17.004, 3.694, 24.685], [-14.549, 5.546, 24.685], [-12.095, 7.397, 24.685], [-17.618, -0.379, 24.685], [-15.163, 1.472, 24.685], [-12.708, 3.324, 24.685], [-10.254, 5.175, 24.685], [-15.777, -2.601, 24.685], [-13.322, -0.75, 24.685], [-10.867, 1.102, 24.685], [-8.412, 2.954, 24.685], [-5.958, 4.805, 24.685], [-17.311, 1.657, 24.685], [-14.856, 3.509, 24.685], [-12.402, 5.36, 24.685], [-9.947, 7.212, 24.685], [-15.47, -0.564, 24.685], [-13.015, 1.287, 24.685], [-10.56, 3.139, 24.685], [-8.106, 4.99, 24.685], [-13.629, -2.786, 24.685], [-11.174, -0.935, 24.685], [-16.697, 5.731, 24.685], [-14.242, 7.582, 24.685], [-19.766, -0.194, 24.685]]}, "run_times": ["search of a film's placings with PET-MAD (248 atoms): 271 s on 16 vCPUs (AMD EPYC).", "r²SCAN+rVV10 relaxation of a slab, 5 runs (104 to 248 atoms): 113 to 513 s each on 16 vCPUs (AMD EPYC, Intel Xeon).", "r²SCAN+rVV10 levels of a slab (248 atoms): 140 s on 16 vCPUs (AMD EPYC)."]}